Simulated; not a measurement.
{"formula": "Cu2CdGeSe3S", "space_group": "Cm", "property": "lattice thermal conductivity", "of": {"temperature_K": 600}, "method": {"name": "the phonons' Boltzmann equation with three-phonon, four-phonon and isotope scattering, and wave-like tunnelling between branches, on forces from r²SCAN", "program": "The DFT code, phono3py 4.13 and FourPhonon 1.3, with our own scripts for the force constants", "known_error": "In our tests near 300 K, some in PBEsol, crystals that were too anharmonic for this method or had imaginary modes came out at 0.3 to 4 times the measured value."}, "notes": ["Se and S are ordered here on sites with like surroundings, over which a real sample may mix them at random. The conductivity is the ordered model's. Scattering by disorder is left out, so the disordered alloy's may be several times lower, above all where it mixes unlike masses.", "An element's sites are numbered in the order in which the structure lists them.", "Wavevectors q are in the reciprocal axes of the conventional cell. After ≡ comes the shortest equivalent one.", "The remaining notes are on the crystal's structure and ground state.", "r²SCAN puts Cu's and Ag's filled d levels too high, so such a compound's gap is typically 0.6 to 1.1 eV too narrow, and can close."], "caution": "Some of these results are doubtful; see the notes after them.", "values": {"conductivity_W_per_m_K": null}, "structure": {"cell": {"a": 8.054, "b": 8.074, "c": 6.76, "beta": 126.05}, "sites": [["Cu", "4b", 0, 0.2356, 0], ["Cd", "2a", 0.4869, 0, 0.4781], ["Ge", "2a", 0.9993, 0, 0.4831], ["Se", "2a", 0.6307, 0, 0.2102], ["Se", "4b", 0.1311, 0.2315, 0.757], ["S", "2a", 0.0929, 0, 0.2239]], "relaxed_in": "r²SCAN", "starting_structure": "a calculated one from the Open Quantum Materials Database"}, "ground_state": {"method": "r²SCAN", "program": "dft", "energy_above_hull_meV_per_atom": 9, "magnetic_order": "none"}, "notes_on_the_results": {"notes": ["The conductivity isn't settled, since in displacements as large as thermal motion's at 600 K the cubic forces are 31.6% of the harmonic ones, and we trust force constants of the lattice at rest only up to 30%. The fitted force constants give no imaginary phonon.", "Its phonons' widths are on average 8.8% of their frequencies, where we trust this perturbation theory only up to 8%. Without four-phonon scattering, whose calculated rates are unsure once they are so high, the mean width would be 5.8%. The solution itself came to 1.82 W/(m K), as a mean over directions. That and the figures below may be far off, and count as no values. In our tests, crystals that were too anharmonic mostly came out at 0.4 to 0.9 times their measured conductivities, but CuI at 4 times. The force constants were fitted to the forces in 178 randomly displaced supercells, with Born charges found by perturbation theory with r²SCAN.", "By direction, the solution came to 2.00 W/(m K) along a, 1.80 along b and 1.83 along c, and its principal values are 1.65, 1.80 and 2.01. The lowest lies 10° from the normal to a and b.", "The heat capacity is 1.84 MJ/(m³ K). In displacements as large as classical thermal motion's, the cubic forces are 32% of the harmonic ones. The strongest bonds set that figure, which says little of a loosely held atom. Over all the modes, most of which carry little heat, the phonons' widths are on average 8.8% of their frequencies, and would be 5.8% without four-phonon scattering. Four-phonon collisions make 25% of the scattering of those that carry the heat.", "Half of the heat is carried by phonons below 27 cm⁻¹, and nine tenths below 58, in a spectrum that reaches 349 and whose widest gap runs from 292 to 337. Half is carried by free paths of over 70 nm, in modes that hold 0.24% of the heat capacity. Half is carried by phonons that are faster than 2.2 km/s, and half by those that live longer than 29 ps. These medians follow whichever modes still carry the heat, so more scattering can raise them.", "By frequency, 29% of the heat is carried below 20 cm⁻¹, and from there, in steps of 10 cm⁻¹, the shares are 31, 21, 8, 3, 2, 2 and 2%, with 4% above 90. By branch, counted from the lowest at each wavevector, the first 6 carry 36, 30, 22, 1, 2 and 2%, and the other 18 together 6%.", "These are the 8 modes with the largest shares of the heat on this mesh of 1,458 wavevectors, each with its number of equivalent wavevectors, its frequency, speed and lifetime, and their joint share: branch 3 at q = (1/9, 0, −1/9), ×2, 27 cm⁻¹, 4.6 km/s, 44 ps, 3.5%; branch 1 at q = (1/9, 1/9, 0), ×4, 14 cm⁻¹, 2.4 km/s, 92 ps, 3.1%; branch 3 at q = (0, 1/9, 0), ×2, 21 cm⁻¹, 4.4 km/s, 54 ps, 3.1%; branch 3 at q = (1/9, 1/9, −1/9), ×4, 31 cm⁻¹, 4.1 km/s, 29 ps, 2.9%; branch 3 at q = (1/9, 1/9, 0), ×4, 31 cm⁻¹, 4.1 km/s, 28 ps, 2.8%; branch 3 at q = (1/9, 0, 0), ×2, 26 cm⁻¹, 4.5 km/s, 36 ps, 2.8%; branch 1 at q = (1/9, 1/9, −1/9), ×4, 14 cm⁻¹, 2.4 km/s, 81 ps, 2.7%; branch 1 at q = (1/9, 0, 0), ×2, 11 cm⁻¹, 2.0 km/s, 160 ps, 2.5%. The modes nearest Γ also stand for the longer waves that the mesh misses, so their shares, and those of the lowest frequencies, depend on the mesh. The four-phonon rates are sampled at random, so the lifetime and share of a mode that is scattered mostly that way can be far off.", "It would be 33% higher without four-phonon scattering, the same with one isotope of each element, and the same by relaxation times, which treat every collision as resisting the flow. Tunnelling between modes gives 9% of it, or 0.16 W/(m K), which is left out of the shares of the heat above. Our own correction for the longest sound waves, which phono3py's mesh samples poorly, gives 17% of the conductivity. In grains of 100 nm, whose walls scatter every phonon, it is 1.08 W/(m K), or 59% as much. Of the heat in those grains, tunnelling aside, half is carried below 32 cm⁻¹ and nine tenths below 78, and the lowest three branches carry 81%. With the bulk crystal's tunnelling, the conductivity within such a grain is 1.18 W/(m K) along a, 1.11 along b and 1.05 along c. Tunnelling isn't calculated again for the mean values without four-phonon scattering, with one isotope of each element and in grains, but is held at 0.16 W/(m K).", "By the fitted force constants, the lowest optical mode at Γ is 50 cm⁻¹, moving the atoms mostly along b, with 35% of its kinetic energy on Cu, 34% on Cd and 27% on Se (16% on Se2 and 12% on Se1); and the lowest mode of the waves that double the cell, at the zone-boundary point q = (1, 0, 0) ≡ (0, 1, 0), is 44 cm⁻¹, with 38% of its kinetic energy on Se (33% on Se2), 36% on Cu and 19% on Cd.", "At 600 K its phonons are strongly damped. Heat then also shifts their frequencies, which is left out, and can change the value by a third or more.", "A separate calculation of its harmonic spectrum, by frozen waves, found no imaginary mode at its own wavevectors."]}, "run_times": {"this_property": ["Drawing of randomly displaced supercells: 2 s on 4 vCPUs (AMD EPYC).", "r²SCAN single point, 182 runs: from 17 s (24 atoms, 32 k-points) to 73 s (40 atoms, 60 k-points) on 16 vCPUs, summing to 1.7 h.", "r²SCAN DFPT permittivity and Born charges with their ground state (8 atoms, 245 k-points, 1,215-point k-mesh for the density and further k-points of its own for the field's response): 3.1 min on 16 vCPUs (AMD EPYC).", "phono3py and FourPhonon, phonon Boltzmann transport with three-phonon scattering and randomly sampled four-phonon processes, after a fit of force constants to given forces (8 atoms, 1,458 three-phonon q-points): 4.6 min on 16 vCPUs (Intel Xeon).", "Together these used 29 vCPU-hours."]}}